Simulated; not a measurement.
{"material": "Pm-3m Ti₃AlC(100) on P6₃/mmc Tb(10-10)", "family": "joints between two conductors", "design": {"substrate": "Tb", "film": "Ti3AlC", "fit": 1}, "method": "One abrupt interface between two stoichiometric slabs in vacuum, at 0 K, with the film strained to the substrate. Indices are on the axes of each space group's standard setting. Each crystal was relaxed beforehand in r²SCAN+rVV10 in VASP. The learned potential PET-MAD ranked its faces and endings, and with D3 chose the arrangement, and but for magnetic metals and some other magnets set the film's thinning and inner displacements and each slab's far face, which DFT holds as they are. r²SCAN+rVV10 in our DFT code (PAW, 480 eV, dipole correction) relaxed up to 6 Å on each side of the interface, and the same atoms of each slab alone, for up to three pairs of endings. The values are those of the pair with the highest work of separation less the cost of its two cuts, which is the potential's less what the bare slabs gain in DFT.", "check_against_measurements": {"summary": "The works were compared with published values for 30 pairs. The 6 pairs of solid elements, whose values rest on estimated surface energies, were 0.27 J/m² off (root mean square), but the 24 of a metal on a carbide, nitride or boride, mostly measured as liquid drops and then raised by 28% (the median by which the solid metals' calculated surface energies exceed their liquids' measured surface tensions), were 1.3 J/m² too high on average, and their differences hardly beat predicting none (1.15 against 1.26 J/m²). The work functions of 41 faces, nearly all of elements, were 0.31 eV off, and 0.11 eV too low on average. Works between other compounds, and the distance, are unchecked. About a fifth of the library was added after this comparison: most of its magnets, ordered alloys and semimetals, every crystal of over 24 atoms, and those with Pr, Nd or a noble gas.", "properties": {"work of separation": {"bar": "missed, with an error in a change of 1.18 J/m², against a bar of 0.45 and 1.44 for predicting no change", "least_change_taken_as_resolved": "1.45 J/m²"}, "contact potential": {"bar": "missed, with an error in a change of 0.41 eV, against a bar of 0.30 and 0.82 for predicting no change", "least_change_taken_as_resolved": "0.45 eV"}}}, "known_limit": "Where our DFT code holds a lanthanide's 4f shell in the core, it uses pslibrary's PAW files with an added f projector. That projector was set by agreement with VASP, so a repeat in VASP isn't wholly independent.", "warnings": ["The 4f electrons of Tb are held in the core, as for a trivalent atom, by pslibrary's PAW files with an added f projector that was set by agreement with VASP.", "Nothing tests how far the two crystals would react in time, or whether this interface could be grown. Other faces, endings or oxygen contents can give very different values."], "substrate": {"formula": "Tb", "space_group": "P6_3/mmc", "lattice_lengths_A": [3.636, 3.636, 5.632], "face": "(10-10)", "cells_in_the_ending": 1, "outer_planes_before_relaxing": "Tb, Tb at 1.0 Å", "bare_work_function_eV": 3.41}, "film": {"formula": "Ti3AlC", "space_group": "Pm-3m", "lattice_lengths_A": [4.163, 4.163, 4.163], "face": "(100)", "cells_in_the_ending": 1, "outer_planes_before_relaxing": "Ti₂C, TiAl at 2.1 Å", "on_the_relaxed_bare_face": "each element's outermost atom lies at a depth of 0.0 Å for C, 0.3 Å for Ti and 2.3 Å for Al", "note": "The lattice lengths are the unstrained crystal's, and the bare levels the strained film's.", "bare_work_function_eV": 4.43}, "fit": "6 cells of Ti₃AlC(100) on 5 of Tb(10-10), with [012] along [2-423], in 102.4 Å² and 130 atoms; the film is strained by +0.8% and −2.4% in the plane and +0.7% along its normal", "values": {"work_of_separation_J_per_m2": 2.54, "shortest_distance_across_A": 2.45, "contact_potential_eV": 1.02}, "standard_errors": {}, "definitions": {"work_of_separation_J_per_m2": "The energy to part the interface into two relaxed slabs, with the film still strained.", "shortest_distance_across_A": "The shortest distance between an atom of the substrate and one of the film.", "contact_potential_eV": "The film's work function less the substrate's, on the bare faces that join."}, "search": ["the learned potential PET-MAD, with D3's dispersion, relaxed 32 placings of 2 pairs of endings, and has a work of separation of 2.65 J/m² for this one", "Tb ends, before relaxing and in one cell of its face, in Tb, Tb at 1.0 Å", "Ti₃AlC ends, before relaxing and in one cell of its face, in Ti₂C, TiAl at 2.1 Å", "the potential has no spin, and was given Y in place of Tb"], "other_endings": ["in the same DFT with Ti₃AlC ending in TiAl, Ti₂C at 2.1 Å, which ranks 0.21 J/m² behind: contact potential +0.44 eV and work of separation 2.33 J/m², with a bare work function of 3.84 eV for Ti₃AlC and Ti–Tb nearest across (its joined cell's furthest atom, of Tb, moved 1.74 Å; less sure, for a rearranged joined cell)"], "bonding": "shortest distance across 2.45 Å (C–Tb, the film's atom first); contacts within 1.17 times their covalent radii and 0.7 Å of both atoms' shortest: C–Tb 5.9 per nm² at 2.45–2.53 Å, Ti–Tb 14.6 per nm² at 2.89–3.66 Å", "structure": {"cell_A": [[-7.272, 5.632, 0.0], [-3.636, -11.264, 0.0], [0.0, 0.0, 36.0]], "symbols": "Tb Tb Tb Tb Tb Tb Tb Tb Tb Tb Tb Tb Tb Tb Tb Tb Tb Tb Tb Tb Tb Tb Tb Tb Tb Tb Tb Tb Tb Tb Tb Tb Tb Tb Tb Tb Tb Tb Tb Tb Ti Al Ti Ti C Ti Al Ti Ti C Ti Al Ti Ti C Ti Al Ti Ti C Ti Al Ti Ti C Ti Al Ti Ti C Ti Al Ti Ti C Ti Al Ti Ti C Ti Al Ti Ti C Ti Al Ti Ti C Ti Al Ti Ti C Ti Al Ti Ti C Ti Al Ti Ti C Ti Al Ti Ti C Ti Al Ti Ti C Ti Al Ti Ti C Ti Al Ti Ti C Ti Al Ti Ti C", "substrate_atoms": 40, "positions_from_the_learned_potential_A": [[-5.47, -1.41, 6.5], [-7.29, -4.23, 7.59], [-3.64, -1.41, 9.56], [-5.46, -4.23, 10.63], [-5.46, -1.37, 12.81], [-7.26, -4.2, 13.72], [-3.61, -1.37, 15.78], [-5.72, -4.35, 16.76], [-5.47, 4.22, 6.5], [-7.29, 1.4, 7.59], [-7.28, -7.04, 9.56], [-5.46, 1.41, 10.63], [-5.46, 4.22, 12.83], [-7.28, 1.42, 13.91], [-7.24, -7.16, 15.89], [-5.21, 1.14, 16.84], [-1.83, -1.41, 6.5], [-3.65, -4.23, 7.59], [-7.28, 4.22, 9.56], [-1.82, -4.23, 10.63], [-1.82, -1.44, 12.79], [-3.66, -4.21, 13.72], [-6.95, 4.17, 16.56], [-2.07, -3.92, 16.84], [-5.47, -7.04, 6.5], [-3.65, 1.4, 7.59], [-3.64, -7.04, 9.56], [-1.82, 1.41, 10.63], [-5.45, -7.04, 12.75], [-3.62, 1.42, 13.72], [-3.65, -6.88, 15.89], [-5.17, -9.67, 16.75], [-9.11, -1.41, 6.5], [-3.65, -9.86, 7.59], [-7.28, -1.41, 9.56], [-9.09, -4.23, 10.63], [-9.09, -1.4, 12.83], [-3.66, -9.89, 13.72], [-7.59, -1.32, 16.59], [-9.08, -4.2, 16.52], [-6.36, 4.24, 29.5], [-7.26, -7.97, 29.43], [-8.17, -6.09, 27.47], [-5.45, 2.36, 27.46], [-6.36, 4.23, 27.47], [-6.36, 4.23, 25.39], [-7.27, -7.97, 25.38], [-8.16, -6.11, 23.36], [-5.44, 2.36, 23.29], [-6.35, 4.24, 23.31], [-6.29, 4.35, 21.24], [-7.23, -7.92, 21.23], [-8.17, -6.11, 18.94], [-5.47, 2.4, 19.45], [-6.38, 4.24, 19.07], [-8.18, -1.4, 29.5], [-5.45, -2.33, 29.43], [-6.36, -0.46, 27.47], [-7.26, -3.27, 27.46], [-8.17, -1.4, 27.47], [-8.17, -1.4, 25.39], [-5.45, -2.34, 25.38], [-6.35, -0.49, 23.29], [-7.3, -3.3, 23.32], [-8.18, -1.4, 23.31], [-8.25, -1.52, 21.24], [-5.45, -2.34, 21.24], [-6.37, -0.46, 19.4], [-7.26, -3.27, 19.22], [-8.16, -1.4, 19.08], [-2.72, -3.27, 29.5], [-7.26, 1.42, 29.43], [-0.9, -2.34, 27.47], [-1.81, -5.15, 27.46], [-2.72, -3.28, 27.47], [-2.72, -3.28, 25.39], [-7.27, 1.42, 25.38], [-0.91, -2.31, 23.3], [-1.81, -5.16, 23.29], [-2.72, -3.28, 23.33], [-2.75, -3.2, 21.27], [-7.27, 1.42, 21.31], [-0.89, -2.34, 19.38], [-1.79, -5.2, 19.44], [-2.68, -3.29, 19.12], [-4.54, 0.48, 29.5], [-1.81, -0.46, 29.43], [-2.72, 1.42, 27.47], [-3.63, -1.4, 27.46], [-4.54, 0.48, 27.47], [-4.54, 0.48, 25.39], [-1.81, -0.46, 25.38], [-2.7, 1.4, 23.29], [-3.63, -1.4, 23.37], [-4.54, 0.48, 23.33], [-4.49, 0.42, 21.27], [-1.81, -0.45, 21.23], [-2.79, 1.44, 19.36], [-3.63, -1.4, 19.03], [-4.59, 0.5, 19.12], [-4.54, -8.91, 29.5], [-9.08, -4.21, 29.43], [-2.72, -7.97, 27.47], [-3.63, -10.78, 27.46], [-4.54, -8.91, 27.47], [-4.54, -8.91, 25.39], [-9.08, -4.21, 25.38], [-2.74, -7.95, 23.36], [-3.59, -10.76, 23.32], [-4.54, -8.91, 23.29], [-4.48, -8.86, 21.2], [-9.08, -4.21, 21.18], [-2.73, -7.96, 18.94], [-3.63, -10.79, 19.2], [-4.58, -8.93, 19.05], [-6.36, -5.15, 29.5], [-3.63, -6.09, 29.43], [-4.54, -4.22, 27.47], [-5.45, -7.03, 27.46], [-6.36, -5.15, 27.47], [-6.36, -5.15, 25.39], [-3.63, -6.09, 25.38], [-4.56, -4.2, 23.29], [-5.45, -7.03, 23.32], [-6.36, -5.15, 23.3], [-6.42, -5.21, 21.21], [-3.66, -6.14, 21.23], [-4.48, -4.23, 19.39], [-5.44, -7.02, 19.0], [-6.32, -5.13, 19.04]], "relaxed_positions_A": [[-5.47, -1.41, 6.5], [-7.29, -4.23, 7.59], [-3.64, -1.41, 9.56], [-5.46, -4.23, 10.63], [-5.45, -1.37, 12.86], [-7.25, -4.19, 13.67], [-3.63, -1.39, 15.87], [-5.74, -4.54, 16.69], [-5.47, 4.22, 6.5], [-7.29, 1.4, 7.59], [-7.28, -7.04, 9.56], [-5.46, 1.41, 10.63], [-5.45, 4.2, 12.81], [-7.27, 1.41, 13.9], [-7.32, -7.17, 15.83], [-5.31, 1.21, 16.74], [-1.83, -1.41, 6.5], [-3.65, -4.23, 7.59], [-7.28, 4.22, 9.56], [-1.82, -4.23, 10.63], [-1.84, -1.44, 12.86], [-3.68, -4.2, 13.71], [-7.06, 4.26, 16.48], [-1.96, -4.01, 16.74], [-5.47, -7.04, 6.5], [-3.65, 1.4, 7.59], [-3.64, -7.04, 9.56], [-1.82, 1.41, 10.63], [-5.45, -7.04, 12.79], [-3.6, 1.39, 13.71], [-3.58, -6.89, 15.83], [-5.15, -9.52, 16.68], [-9.11, -1.41, 6.5], [-3.65, -9.86, 7.59], [-7.28, -1.41, 9.56], [-9.09, -4.23, 10.63], [-9.1, -1.39, 12.81], [-3.66, -9.9, 13.68], [-7.47, -1.42, 16.49], [-9.08, -4.21, 16.43], [-6.36, 4.24, 29.47], [-7.27, -7.97, 29.39], [-8.18, -6.09, 27.44], [-5.45, 2.36, 27.43], [-6.36, 4.23, 27.44], [-6.36, 4.23, 25.36], [-7.27, -7.97, 25.35], [-8.17, -6.1, 23.32], [-5.44, 2.36, 23.24], [-6.36, 4.24, 23.26], [-6.28, 4.34, 21.16], [-7.24, -7.93, 21.2], [-8.19, -6.09, 18.87], [-5.47, 2.39, 19.38], [-6.4, 4.25, 18.93], [-8.18, -1.4, 29.47], [-5.45, -2.33, 29.39], [-6.36, -0.46, 27.44], [-7.27, -3.28, 27.43], [-8.18, -1.4, 27.44], [-8.18, -1.4, 25.36], [-5.45, -2.34, 25.35], [-6.35, -0.48, 23.24], [-7.3, -3.3, 23.27], [-8.18, -1.4, 23.26], [-8.25, -1.5, 21.16], [-5.45, -2.34, 21.2], [-6.36, -0.47, 19.34], [-7.28, -3.3, 19.21], [-8.14, -1.41, 18.93], [-2.72, -3.27, 29.47], [-7.27, 1.42, 29.39], [-0.9, -2.34, 27.44], [-1.81, -5.15, 27.43], [-2.72, -3.28, 27.44], [-2.72, -3.28, 25.36], [-7.27, 1.42, 25.35], [-0.91, -2.31, 23.24], [-1.82, -5.16, 23.24], [-2.72, -3.28, 23.28], [-2.75, -3.21, 21.19], [-7.27, 1.42, 21.25], [-0.9, -2.33, 19.33], [-1.79, -5.19, 19.38], [-2.68, -3.32, 18.99], [-4.54, 0.48, 29.47], [-1.81, -0.46, 29.39], [-2.72, 1.42, 27.44], [-3.63, -1.4, 27.43], [-4.54, 0.48, 27.44], [-4.54, 0.48, 25.36], [-1.81, -0.46, 25.35], [-2.71, 1.41, 23.25], [-3.63, -1.4, 23.31], [-4.54, 0.49, 23.28], [-4.51, 0.42, 21.19], [-1.81, -0.45, 21.2], [-2.77, 1.43, 19.33], [-3.63, -1.4, 19.09], [-4.58, 0.53, 18.99], [-4.54, -8.91, 29.47], [-9.08, -4.21, 29.39], [-2.72, -7.97, 27.44], [-3.63, -10.79, 27.43], [-4.54, -8.91, 27.44], [-4.54, -8.91, 25.36], [-9.09, -4.21, 25.35], [-2.73, -7.96, 23.32], [-3.6, -10.76, 23.27], [-4.54, -8.91, 23.26], [-4.47, -8.84, 21.16], [-9.09, -4.21, 21.17], [-2.71, -7.97, 18.87], [-3.62, -10.76, 19.21], [-4.57, -8.91, 18.99], [-6.36, -5.15, 29.47], [-3.63, -6.09, 29.39], [-4.54, -4.22, 27.44], [-5.45, -7.03, 27.43], [-6.36, -5.15, 27.44], [-6.36, -5.15, 25.36], [-3.63, -6.09, 25.35], [-4.55, -4.2, 23.24], [-5.45, -7.03, 23.29], [-6.36, -5.15, 23.26], [-6.43, -5.22, 21.16], [-3.65, -6.14, 21.2], [-4.49, -4.23, 19.33], [-5.45, -7.03, 18.97], [-6.33, -5.15, 18.98]], "largest_force_eV_per_A": 0.043}, "run_times": ["structure search with the learned potential PET-MAD and D3 (130 atoms): 249 s on 16 vCPUs (AMD EPYC).", "r²SCAN+rVV10 relaxation of a slab in our DFT code, 5 runs (40 to 130 atoms): 46 to 511 s each on 16 vCPUs (Intel Xeon).", "r²SCAN+rVV10 single point of a slab in our DFT code, 5 runs (40 to 130 atoms): 65 to 644 s each on 16 vCPUs (Intel Xeon)."]}